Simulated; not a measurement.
{"formula": "RbV2O4(IO3)3", "space_group": "Ima2", "property": "electric field gradients and quadrupole couplings", "method": {"name": "r²SCAN", "program": "dft", "known_error": "In our tests on 74 crystals, 83 quadrupole couplings of various elements lay typically 10% from the measured ones, and within 25% four times in five, though small ones can be far off."}, "notes": ["The gradients are for atoms at rest. Vzz is the tensor's principal value of largest size. A coupling is the size of eQVzz/h, for the isotope's tabulated quadrupole moment Q (Stone, IAEA, INDC(NDS)-0833, 2021). A site's number counts its element's sites in the structure's order.", "Spin–orbit coupling is left out, which can move the gradients at and beside I. In our tests it moved some heavy elements' by next to nothing, and Bi's in Bi₂Se₃ by over half.", "The remaining notes are on the crystal's structure and ground state.", "The gap in r²SCAN is typically 20 to 30% too narrow, by our tests."], "caution": "Some of these results are doubtful; see the notes after them.", "structure": {"cell": {"a": 13.841, "b": 10.376, "c": 8.094}, "sites": [["Rb", "4b", 0.25, 0.1095, 0.0011], ["V", "8c", 0.129, 0.0168, 0.4815], ["I", "4b", 0.25, 0.726, 0.2239], ["I", "8c", 0.0099, 0.2453, 0.2513], ["O", "4a", 0, 0, 0.5231], ["O", "4b", 0.25, 0.5168, 0.9013], ["O", "4b", 0.25, 0.6618, 0.4291], ["O", "8c", 0.0316, 0.1618, 0.9339], ["O", "8c", 0.0975, 0.6525, 0.8088], ["O", "8c", 0.1028, 0.1165, 0.2825], ["O", "8c", 0.1494, 0.6234, 0.1452], ["O", "8c", 0.1527, 0.134, 0.6054]], "relaxed_in": "r²SCAN", "starting_structure": "a measured one from the Crystallography Open Database"}, "values": {"sites": {"Rb": {"Vzz_1e21_V_per_m2": 3.68, "asymmetry": 0.01, "isotope": "87Rb", "quadrupole_coupling_size_MHz": 11.9, "highest_NQR_line_MHz": 5.94}, "V": {"Vzz_1e21_V_per_m2": 6.94, "asymmetry": 0.89, "isotope": "51V", "quadrupole_coupling_size_MHz": 8.72, "highest_NQR_line_MHz": 1.71}, "I1": {"Vzz_1e21_V_per_m2": -58.8, "asymmetry": 0.41, "Vzz_axis": "at 47° to its shortest bond (to O)", "isotope": "127I", "quadrupole_coupling_size_MHz": 978, "highest_NQR_line_MHz": 284}, "I2": {"Vzz_1e21_V_per_m2": -57.3, "asymmetry": 0.36, "Vzz_axis": "at 53° to its shortest bond (to O)", "isotope": "127I", "quadrupole_coupling_size_MHz": 953, "highest_NQR_line_MHz": 279}, "O1": {"Vzz_1e21_V_per_m2": 2.78, "asymmetry": 0.53, "isotope": "17O", "quadrupole_coupling_size_MHz": 1.72, "highest_NQR_line_MHz": 0.491}, "O2": {"Vzz_1e21_V_per_m2": -5.0, "asymmetry": 0.17, "isotope": "17O", "quadrupole_coupling_size_MHz": 3.1, "highest_NQR_line_MHz": 0.923}, "O3": {"Vzz_1e21_V_per_m2": 14.4, "asymmetry": 0.08, "isotope": "17O", "quadrupole_coupling_size_MHz": 8.91, "highest_NQR_line_MHz": 2.67}, "O4": {"Vzz_1e21_V_per_m2": 13.6, "asymmetry": 0.1, "isotope": "17O", "quadrupole_coupling_size_MHz": 8.45, "highest_NQR_line_MHz": 2.53}, "O5": {"Vzz_1e21_V_per_m2": 13.4, "asymmetry": 0.33, "isotope": "17O", "quadrupole_coupling_size_MHz": 8.27, "highest_NQR_line_MHz": 2.43}, "O6": {"Vzz_1e21_V_per_m2": 14.1, "asymmetry": 0.29, "isotope": "17O", "quadrupole_coupling_size_MHz": 8.74, "highest_NQR_line_MHz": 2.58}, "O7": {"Vzz_1e21_V_per_m2": 14.0, "asymmetry": 0.4, "isotope": "17O", "quadrupole_coupling_size_MHz": 8.66, "highest_NQR_line_MHz": 2.52}, "O8": {"Vzz_1e21_V_per_m2": 1.71, "asymmetry": 0.86, "isotope": "17O", "quadrupole_coupling_size_MHz": 1.06, "highest_NQR_line_MHz": 0.287}}}, "ground_state": {"method": "r²SCAN", "program": "dft", "energy_above_hull_meV_per_atom": 1, "magnetic_order": "none"}, "notes_on_the_results": {"notes": ["By Löwdin's projections, I1's p orbital along the axis of Vzz holds 1.11 electrons, and the two across it 0.83 each on average; I2's p orbital along the axis of Vzz holds 1.15 electrons, and the two across it 0.83 each on average. These counts move charge from anions to cations, so they compare only between sites with like neighbours, and to about 0.03 electron. In our tests such counts followed large changes of a gradient, but not always those of about 10%.", "Where the asymmetry is near 1, Vzz's sign and axis say little."]}, "run_times": {"this_property": ["r²SCAN single point with electric field gradients (38 atoms, 72 k-points): 27 s on 16 vCPUs (AMD EPYC).", "r²SCAN single point (38 atoms, 72 k-points): 41 s on 16 vCPUs (AMD EPYC).", "Together these used 18 vCPU-minutes."]}}